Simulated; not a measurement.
{"series": "Guests making the same hops into vacancies of amorphous Ru₅₀Zr₅₀, in which only the guest changes", "guest": "P", "host": "amorphous Ru₅₀Zr₅₀", "what": "One P atom on a site of Ru or Zr, hopping into a vacancy of that site's element beside it. A real glass needn't diffuse by vacancies, which can close up, above all when it's warm.", "method": "Plane-wave PAW DFT in our DFT code, in neutral cells at the host's own lattice, with a Gaussian smearing of 0.1 eV and no vibrational terms. r²SCAN relaxed the atoms to about 0.025 eV/Å, and ran climbing-image elastic bands to 0.06, at the one k-point (¼, ¼, ¼) and without the program's default test that a top has only one unstable direction. Its energies are single points with a search for lower electronic states, on a shifted 2×2×2 mesh, with a smooth cutoff centred on 510 eV, and are extrapolated to no smearing. PBEsol and RPBE have the same structures, scaled to the host's volume in that functional, with no relaxation or search of their own, so a very low barrier can come out negative. They start from r²SCAN's state, or for a foreign guest from V to Ni afresh, with a moment on it.", "search": "The learned potential PET-MAD-S 1.6 tried 24 random vacancies, each with up to three of its nearest like atoms. 14 stayed open at both ends of a hop with a barrier, and each took its easiest such hop. r²SCAN ran 12 of them for the host's own atom, and these are among those that it confirmed. So they aren't a fair sample of all its sites, and probably favour that atom over a guest. A guest starts from that atom's band. The potential also relaxed three bowed paths for it, and r²SCAN ran the lowest that went another way, if that was about as low. Other neighbours' hops, and the vacancy's way back round the guest, weren't tried.", "definitions": "The substitution energy is that of exchanging a host atom for the guest, with both elements as reservoirs. It and the binding count from any lower state to which the host relaxed once its atom was put back (host_settled_by_eV). A vacancy's formation energy is against its own element too. The binding is positive where the guest makes the vacancy cheaper to form. The barrier is the path's top over its start. The activation over the host's own atom is the guest's barrier, less that atom's on the same hop and less the binding. An element's reference is its crystal, relaxed in each functional: black P, which swells by over 30% in RPBE; hexagonal close-packed Ru; hexagonal close-packed Zr. A rate is (kT/h) exp(−barrier/kT), with that prefactor assumed, for a guest that is already at the start. It ignores the hop back, and so is no rate of diffusion. Neighbours lie within 0.45 Å of the sum of the two covalent radii. Charges and volumes are Bader's, and are null where the program warned of unstable basins at or beside the guest, and for Be, whose charges proved erratic. Moments are Hirshfeld's, and in a host that is otherwise no magnet a small one on the cell alone may be an artefact. atoms_near lists those within 3.6 Å of the guest, by their x, y and z from it in Å. band is at the one k-point, and gives each image's distance of the guest from its start in Å, and its energy in eV. Of the other bands, an unfinished one was usually stopped as too high, so its top is no saddle, and one to no well ends under 0.05 eV below its top. band's_warnings are the program's own codes. estimated_change_at_a_relaxed_volume_eV comes from the pressures and the bulk modulus, and isn't included in any value.", "lab_check": "This missed its check. In 14 cases in glasses of metals alone, changes between guests in the main method's mean activation over the host's own atom were set against those in measured activation energies of diffusion (Hahn et al., 1987; Dörner and Mehrer, 1991; Sharma et al., 1994; Faupel et al., 2003). They were off by a mean of 0.28 eV, or 99% of their measured size, and 3 of the 6 over 0.3 eV had the right sign. No barrier, binding, substitution energy or vacancy's energy was checked by itself.", "known_errors": "Sites differ, and one guest's barriers in one host scatter by a median 60% of their mean. A missed path leaves a barrier too high. Twice as many bowed paths from another seed moved 48 barriers by a mean of 0.000 eV (0.0% of their mean size). Going from the one k-point to the mesh moved 1309 barriers of voids and vacancies by a mean of 0.05 eV (5% of their mean size), and a 3×3×3 mesh then moved 16 voids' barriers by a mean of 0.02 eV (1% of their mean size). VASP's r²SCAN, on the same structures, differed from 23 barriers by a mean of 0.005 eV (0.5% of their mean size). The test of a top's order left 13 voids' barriers unchanged, 12 of them in metallic glasses. Three more, in trial cells of nitrides, gave no comparison, as the repeat found a lower start. No larger cell was tried.", "the_host": {"cells": "3 periodic cells with no surface, chosen from four or five for a low energy and no strong Bragg peak, though so small a cell can be partly ordered or demixed. Learned potentials quenched them from the melt (NEP89, under 1 GPa, at about 7 and 30 K/ps; PET-MAD-S 1.6 at about 50 K/ps). The learned PET-MAD-S 1.6 annealed each briefly and kept whichever of 570 or more local disturbances, swaps of unlike atoms among them, lowered it, and r²SCAN relaxed it to about zero stress. Such a glass can still settle further, and a deposited film can be more porous, less pure or crystalline.", "atoms_in_a_cell": {"Ru": 50, "Zr": 50}, "in_r²SCAN_without_spin": {"density_g_cm3": 8.82, "one_cell's_rough_bulk_modulus_GPa": 170, "states_at_the_Fermi_level_per_eV_and_atom": 0.71}}, "over_the_hops": {"on_Ru_sites": {"substitution_energy_eV": {"count": 3, "mean": {"r²SCAN": -1.59, "PBEsol": -1.65, "RPBE": -1.3}, "r²SCAN's_range": [-1.83, -1.47], "r²SCAN's_standard_error": 0.12, "methods'_agreement_beyond_0.05_eV": {"on_each_member's_sign": {"agree": 3, "disagree": 0}, "on_each_pair's_order": {"agree": 2, "disagree": 0, "too_close_to_tell": 1}}}, "binding_to_the_vacancy_eV": {"count": 3, "mean": {"r²SCAN": 0.25, "PBEsol": 0.25, "RPBE": 0.27}, "r²SCAN's_range": [0.07, 0.37], "r²SCAN's_standard_error": 0.09, "methods'_agreement_beyond_0.05_eV": {"on_each_member's_sign": {"agree": 3, "disagree": 0}, "on_each_pair's_order": {"agree": 2, "disagree": 0, "too_close_to_tell": 1}}}, "barrier_eV": {"count": 3, "mean": {"r²SCAN": 0.9, "PBEsol": 0.92, "RPBE": 0.81}, "r²SCAN's_range": [0.25, 1.5], "r²SCAN's_standard_error": 0.36, "methods'_agreement_beyond_0.05_eV": {"on_each_member's_sign": {"agree": 3, "disagree": 0}, "on_each_pair's_order": {"agree": 3, "disagree": 0}}}, "activation_over_the_host's_own_atom_eV": {"count": 3, "mean": {"r²SCAN": -0.36, "PBEsol": -0.36, "RPBE": -0.42}, "r²SCAN's_range": [-0.6, -0.14], "r²SCAN's_standard_error": 0.13, "methods'_agreement_beyond_0.05_eV": {"on_each_member's_sign": {"agree": 3, "disagree": 0}, "on_each_pair's_order": {"agree": 3, "disagree": 0}}}}, "on_Zr_sites": {"substitution_energy_eV": {"count": 1, "mean": {"r²SCAN": 0.19, "PBEsol": 0.16, "RPBE": 0.32}, "methods'_agreement_beyond_0.05_eV": {"on_each_member's_sign": {"agree": 1, "disagree": 0}}}, "binding_to_the_vacancy_eV": null, "barrier_eV": {"count": 1, "mean": {"r²SCAN": 0.17, "PBEsol": 0.13, "RPBE": 0.14}, "methods'_agreement_beyond_0.05_eV": {"on_each_member's_sign": {"agree": 1, "disagree": 0}}}, "activation_over_the_host's_own_atom_eV": null}}, "hops": [{"hop": 1, "cell": 1, "between_sites_of": "Ru", "barrier_eV": {"r²SCAN": 0.25, "PBEsol": 0.24, "RPBE": 0.21}, "end_over_start_eV": {"r²SCAN": 0.15, "PBEsol": 0.28, "RPBE": 0.18}, "substitution_energy_eV": {"r²SCAN": -1.47, "PBEsol": -1.56, "RPBE": -1.19}, "binding_to_the_vacancy_eV": {"r²SCAN": 0.32, "PBEsol": 0.33, "RPBE": 0.35}, "activation_over_the_host's_own_atom_eV": {"r²SCAN": -0.6, "PBEsol": -0.64, "RPBE": -0.64}, "barrier_of_the_host's_own_atom_eV": {"r²SCAN": 0.53, "PBEsol": 0.56, "RPBE": 0.5}, "vacancy's_formation_energy_with_no_guest_eV": {"r²SCAN": 1.42, "PBEsol": 1.46, "RPBE": 1.37}, "log10_of_the_hop's_rate_per_s": {"100 °C": {"r²SCAN": 9.6, "PBEsol": 9.6, "RPBE": 10.0, "spread": 0.4}, "400 °C": {"r²SCAN": 11.3, "PBEsol": 11.3, "RPBE": 11.6, "spread": 0.3}}, "in_r²SCAN": {"with_no_vacancy": {"distance_from_the_site_Å": 0.2, "neighbours": {"Ru": {"count": 4, "shortest_Å": 2.42, "mean_Å": 2.58}, "Zr": {"count": 6, "shortest_Å": 2.78, "mean_Å": 2.94}}, "charge_e": -1.09, "volume_Å³": 19.2, "moment_μB": 0.0}, "at_the_start": {"neighbours": {"Ru": {"count": 3, "shortest_Å": 2.45, "mean_Å": 2.58}, "Zr": {"count": 6, "shortest_Å": 2.73, "mean_Å": 2.87}}, "charge_e": -1.3, "volume_Å³": 21.2, "moment_μB": 0.0, "atoms_near": "Ru 1.59 -1.09 1.50; Ru -2.47 -0.56 0.14; Zr 0.75 2.48 -0.88; Ru -1.93 1.93 -0.44; Zr -1.12 -0.02 -2.55; Zr -0.57 -2.54 -1.16; Zr -0.99 -1.93 1.87; Zr 1.11 1.64 2.14; Zr 2.45 -1.56 -1.06"}, "at_the_top": {"neighbours": {"Ru": {"count": 1, "shortest_Å": 2.38, "mean_Å": 2.38}, "Zr": {"count": 6, "shortest_Å": 2.65, "mean_Å": 2.88}}, "charge_e": -1.4, "volume_Å³": 23.6, "moment_μB": 0.0, "atoms_near": "Ru 0.62 -1.27 1.91; Zr 1.61 -1.97 -0.72; Zr -0.45 2.58 -0.40; Zr 0.57 0.35 -2.77; Zr -0.01 1.49 2.53; Zr -2.40 -0.07 -1.95; Zr -1.54 -2.60 -0.74; Zr -2.01 -1.89 2.23"}, "moving_most_across_the_top": "the guest", "at_the_end": {"neighbours": {"Ru": {"count": 2, "shortest_Å": 2.42, "mean_Å": 2.43}, "Zr": {"count": 6, "shortest_Å": 2.66, "mean_Å": 2.78}}, "charge_e": -1.41, "volume_Å³": 21.2, "moment_μB": 0.0}, "jump_Å": 2.91, "neighbours_left_behind": 6, "other_atoms_that_moved_over_1_Å": [], "band": [[0.0, 0.0], [0.1, 0.04], [0.5, 0.21], [1.2, 0.35], [1.8, 0.29], [2.2, 0.22], [2.5, 0.18], [2.7, 0.17], [2.8, 0.16], [2.9, 0.1]], "moved_with_spin": false, "rise_in_the_cell's_pressure_from_start_to_top_GPa": -0.03, "estimated_change_at_a_relaxed_volume_eV": {"barrier": 0.0}}}, {"hop": 2, "cell": 1, "between_sites_of": "Ru", "barrier_eV": {"PBEsol": 1.01, "RPBE": 0.85}, "end_over_start_eV": {"r²SCAN": 0.51, "PBEsol": 0.53, "RPBE": 0.45}, "substitution_energy_eV": {"r²SCAN": -1.83, "PBEsol": -1.82, "RPBE": -1.49}, "binding_to_the_vacancy_eV": {"r²SCAN": 0.07, "PBEsol": 0.11, "RPBE": 0.1}, "activation_over_the_host's_own_atom_eV": {"r²SCAN": -0.14, "PBEsol": -0.11, "RPBE": -0.2}, "barrier_of_the_host's_own_atom_eV": {"r²SCAN": 1.02, "PBEsol": 1.01}, "vacancy's_formation_energy_with_no_guest_eV": {"r²SCAN": 0.53, "PBEsol": 0.53, "RPBE": 0.5}, "log10_of_the_hop's_rate_per_s": {"100 °C": {"r²SCAN": 0.0, "PBEsol": -0.7, "RPBE": 1.3, "spread": 2.0}, "400 °C": {"r²SCAN": 6.0, "PBEsol": 5.6, "RPBE": 6.7, "spread": 1.1}}, "in_r²SCAN": {"with_no_vacancy": {"distance_from_the_site_Å": 0.4, "neighbours": {"Ru": {"count": 2, "shortest_Å": 2.53, "mean_Å": 2.53}, "Zr": {"count": 7, "shortest_Å": 2.67, "mean_Å": 2.8}}, "charge_e": -1.57, "volume_Å³": 20.8, "moment_μB": 0.0}, "at_the_start": {"neighbours": {"Ru": {"count": 2, "shortest_Å": 2.65, "mean_Å": 2.65}, "Zr": {"count": 7, "shortest_Å": 2.68, "mean_Å": 2.82}}, "charge_e": -1.6, "volume_Å³": 22.7, "moment_μB": 0.0, "atoms_near": "Ru 2.04 -1.63 -0.44; Ru 0.53 1.92 1.76; Zr 2.00 1.75 -0.35; Zr -0.64 -2.61 0.46; Zr -1.58 0.09 2.25; Zr 1.80 -0.83 1.99; Zr 1.03 -0.74 -2.61; Zr -2.53 -0.54 -1.35; Zr -1.63 2.47 -0.33"}, "at_the_top": {"neighbours": {"Zr": {"count": 6, "shortest_Å": 2.57, "mean_Å": 2.73}}, "charge_e": -1.74, "volume_Å³": 24.8, "moment_μB": 0.0, "atoms_near": "Zr 1.69 -1.44 -1.29; Zr -2.35 -1.07 -0.20; Zr 2.13 0.99 1.10; Zr -1.26 2.07 1.04; Zr -0.88 0.65 -2.64; Zr 0.11 -2.78 1.43; Zr 2.26 1.87 -2.01; Ru -3.15 1.43 -0.85"}, "moving_most_across_the_top": "the guest", "at_the_end": {"neighbours": {"Ru": {"count": 1, "shortest_Å": 2.78, "mean_Å": 2.78}, "Zr": {"count": 7, "shortest_Å": 2.62, "mean_Å": 2.79}}, "charge_e": -1.7, "volume_Å³": 23.7, "moment_μB": 0.0}, "jump_Å": 2.45, "neighbours_left_behind": 5, "other_atoms_that_moved_over_1_Å": [], "band": [[0.0, 0.0], [0.2, 0.07], [0.5, 0.4], [1.0, 0.8], [1.5], [2.1, 0.67], [2.5, 0.49]], "moved_with_spin": false, "rise_in_the_cell's_pressure_from_start_to_top_GPa": 0.22, "estimated_change_at_a_relaxed_volume_eV": {"barrier": 0.01}}}, {"hop": 3, "cell": 2, "between_sites_of": "Zr", "no_binding": "The guest's places with and without the vacancy are 1.5 Å apart, so the difference between two sites might count as binding.", "barrier_eV": {"r²SCAN": 0.17, "PBEsol": 0.13, "RPBE": 0.14}, "end_over_start_eV": {"r²SCAN": -0.49, "PBEsol": -0.44, "RPBE": -0.46}, "substitution_energy_eV": {"r²SCAN": 0.19, "PBEsol": 0.16, "RPBE": 0.32}, "barrier_of_the_host's_own_atom_eV": {"r²SCAN": 0.35, "PBEsol": 0.32, "RPBE": 0.33}, "vacancy's_formation_energy_with_no_guest_eV": {"r²SCAN": 3.12, "PBEsol": 3.28, "RPBE": 2.94}, "log10_of_the_hop's_rate_per_s": {"100 °C": {"r²SCAN": 10.7, "PBEsol": 11.2, "RPBE": 11.0, "spread": 0.5}, "400 °C": {"r²SCAN": 11.9, "PBEsol": 12.2, "RPBE": 12.1, "spread": 0.3}}, "in_r²SCAN": {"with_no_vacancy": {"distance_from_the_site_Å": 0.9, "neighbours": {"Ru": {"count": 4, "shortest_Å": 2.27, "mean_Å": 2.38}, "Zr": {"count": 4, "shortest_Å": 2.73, "mean_Å": 2.96}}, "charge_e": -0.67, "volume_Å³": 17.2, "moment_μB": 0.0}, "at_the_start": {"neighbours": {"Ru": {"count": 6, "shortest_Å": 2.38, "mean_Å": 2.57}, "Zr": {"count": 4, "shortest_Å": 2.87, "mean_Å": 3.03}}, "charge_e": -0.58, "volume_Å³": 16.7, "moment_μB": 0.0, "atoms_near": "Ru 0.18 -1.97 -1.33; Ru -2.35 -0.63 -0.13; Ru 1.31 0.64 -2.07; Ru -1.63 2.00 0.43; Ru 1.51 -0.31 2.21; Ru 2.72 0.67 0.11; Zr 0.45 2.10 1.90; Zr 0.23 2.76 -1.25; Zr -1.92 0.72 -2.28; Zr 2.05 -2.28 0.68; Ru -0.11 -2.47 2.48"}, "at_the_top": {"neighbours": {"Ru": {"count": 5, "shortest_Å": 2.31, "mean_Å": 2.53}, "Zr": {"count": 3, "shortest_Å": 2.8, "mean_Å": 3.08}}, "charge_e": -0.47, "volume_Å³": 16.8, "moment_μB": 0.0, "atoms_near": "Ru 0.36 -1.70 -1.53; Ru -2.26 -0.50 -0.50; Ru -1.36 2.08 -0.01; Ru 1.86 -0.08 1.79; Zr 0.71 2.27 1.47; Ru 0.20 -2.21 1.86; Ru 1.67 0.82 -2.53; Ru 3.01 0.81 -0.36; Zr 2.43 -2.09 0.24; Zr -1.62 0.84 -2.68; Zr 0.52 2.89 -1.72; Zr -1.54 -3.25 -0.04"}, "moving_most_across_the_top": "the guest", "at_the_end": {"neighbours": {"Ru": {"count": 6, "shortest_Å": 2.3, "mean_Å": 2.48}, "Zr": {"count": 4, "shortest_Å": 2.95, "mean_Å": 3.15}}, "charge_e": -0.44, "volume_Å³": 15.7, "moment_μB": 0.0}, "jump_Å": 3.13, "neighbours_left_behind": 9, "other_atoms_that_moved_over_1_Å": [], "band": [[0.0, 0.0], [0.5, 0.11], [1.1, -0.07], [1.9, -0.12], [2.0, -0.19], [2.5, -0.27], [3.1, -0.47]], "moved_with_spin": false, "rise_in_the_cell's_pressure_from_start_to_top_GPa": 0.03, "estimated_change_at_a_relaxed_volume_eV": {"barrier": 0.0}}}, {"hop": 4, "cell": 3, "between_sites_of": "Ru", "barrier_eV": {"r²SCAN": 1.5, "PBEsol": 1.51, "RPBE": 1.35}, "end_over_start_eV": {"r²SCAN": 0.26, "PBEsol": 0.36, "RPBE": 0.22}, "substitution_energy_eV": {"r²SCAN": -1.48, "PBEsol": -1.57, "RPBE": -1.21}, "binding_to_the_vacancy_eV": {"r²SCAN": 0.37, "PBEsol": 0.32, "RPBE": 0.37}, "activation_over_the_host's_own_atom_eV": {"r²SCAN": -0.33, "PBEsol": -0.31, "RPBE": -0.41}, "barrier_of_the_host's_own_atom_eV": {"r²SCAN": 1.46, "PBEsol": 1.49, "RPBE": 1.38}, "vacancy's_formation_energy_with_no_guest_eV": {"PBEsol": 0.85, "RPBE": 0.92}, "log10_of_the_hop's_rate_per_s": {"100 °C": {"r²SCAN": -7.4, "PBEsol": -7.5, "RPBE": -5.3, "spread": 2.2}, "400 °C": {"r²SCAN": 1.9, "PBEsol": 1.9, "RPBE": 3.1, "spread": 1.2}}, "in_r²SCAN": {"with_no_vacancy": {"distance_from_the_site_Å": 0.2, "neighbours": {"Ru": {"count": 3, "shortest_Å": 2.58, "mean_Å": 2.64}, "Zr": {"count": 8, "shortest_Å": 2.69, "mean_Å": 2.92}}, "charge_e": -1.4, "volume_Å³": 20.0, "moment_μB": 0.0}, "at_the_start": {"neighbours": {"Ru": {"count": 2, "shortest_Å": 2.48, "mean_Å": 2.49}, "Zr": {"count": 7, "shortest_Å": 2.7, "mean_Å": 2.82}}, "charge_e": -1.66, "volume_Å³": 21.4, "moment_μB": 0.0, "atoms_near": "Ru 0.51 2.38 0.47; Ru -2.01 1.46 0.24; Zr -2.22 -1.23 0.94; Zr 2.21 0.56 1.50; Zr 2.21 -0.77 -1.53; Zr 0.86 -2.22 1.49; Zr -1.75 -0.21 -2.21; Zr 0.60 1.90 -2.06; Zr -0.57 0.48 2.89; Zr -0.44 -3.06 -1.61"}, "at_the_top": {"neighbours": {"Zr": {"count": 6, "shortest_Å": 2.53, "mean_Å": 2.75}}, "charge_e": -1.73, "volume_Å³": 25.1, "moment_μB": 0.0, "atoms_near": "Zr -0.88 -2.37 0.10; Zr -2.47 0.68 -0.42; Zr 0.33 2.55 -0.39; Zr 2.58 -0.35 -0.12; Zr 1.38 1.15 2.45; Zr -0.86 -0.99 -2.83; Zr -2.34 -0.40 2.50; Ru 1.35 0.46 -3.21"}, "moving_most_across_the_top": "the guest", "at_the_end": {"neighbours": {"Ru": {"count": 1, "shortest_Å": 2.38, "mean_Å": 2.38}, "Zr": {"count": 6, "shortest_Å": 2.65, "mean_Å": 2.75}}, "charge_e": -1.71, "volume_Å³": 23.6, "moment_μB": 0.0}, "jump_Å": 3.15, "neighbours_left_behind": 6, "other_atoms_that_moved_over_1_Å": [], "band": [[0.0, 0.0], [0.1, 0.11], [0.1, 0.2], [0.2, 0.4], [0.6, 0.64], [1.1, 1.04], [1.8, 1.38], [2.5, 0.94], [3.0, 0.46], [3.1, 0.28], [3.1, 0.25]], "moved_with_spin": false, "rise_in_the_cell's_pressure_from_start_to_top_GPa": 0.26, "estimated_change_at_a_relaxed_volume_eV": {"barrier": 0.02}}}], "run_times": ["r²SCAN relaxations and elastic bands in our DFT code, for a hop into a vacancy, 5 runs (99 atoms): 35 to 54 s each on one H100.", "searches for lower electronic states, and single points in r²SCAN, PBEsol and RPBE, in our DFT code, 6 runs (99 to 100 atoms): 42 to 120 s each on one H200.", "a search for paths on the learned potential PET-MAD-S 1.6, 4 runs (99 atoms): 386 to 664 s each on 4 vCPUs (AMD EPYC, Intel Xeon).", "searches for lower electronic states, and single points in r²SCAN, PBEsol and RPBE, in our DFT code, 9 runs (99 to 100 atoms): 42 to 125 s each on one H100.", "r²SCAN relaxations in our DFT code, of a guest on the host's site, 4 runs (100 atoms): 317 to 587 s each on 8 vCPUs (AMD EPYC 9755).", "r²SCAN relaxations and elastic bands in our DFT code, for a hop into a vacancy, 3 runs (99 atoms): 30 to 33 s each on one H200.", "r²SCAN relaxation of an element's crystal in our DFT code, 3 runs (2 to 4 atoms): 12 to 27 s each on 8 vCPUs (AMD EPYC).", "PBEsol relaxation of an element's crystal in our DFT code, 3 runs (2 to 4 atoms): 8 to 21 s each on 8 vCPUs (AMD EPYC).", "RPBE relaxation of an element's crystal in our DFT code, 3 runs (2 to 4 atoms): 8 to 36 s each on 8 vCPUs (AMD EPYC)."]}